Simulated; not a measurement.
{"formula": "Cr(PO4)F", "space_group": "C2/c", "property": "relaxed structure and formation energy", "method": {"name": "r²SCAN+U (U = 1 eV on Cr)", "program": "dft", "known_error": "On oxides and halides with a U in our tests, it missed measured formation enthalpies by 0.03 eV per atom and volumes by 1% on average. Its competing phases and elements may have used any of our builds. Put on one zero, their energies agreed within 0.13 meV per atom in nine of ten, but about one magnetic run in fifty ended in another state."}, "notes": ["A learned potential took the relaxation's first steps, and DFT finished it. No distortion of lower symmetry was looked for, except any that an order of spins or orbitals brings, so the crystal may be unstable against one.", "The hull is built from a list of measured and predicted phases of these elements, in the same method. Most of those were relaxed by a learned potential and then loosely by DFT, which in a few left the potential's cell as it was.", "The energies of the metals with a U, and of O₂, F₂ and Cl₂, each have a shift that is fitted to measured formation enthalpies.", "In our tests on fluorides of Cr and Co, the method favoured the metal's higher valence by about 0.2 eV per metal atom, which bears on the energy above the hull.", "A label such as O1 counts that element's sites, in the structure's order.", "The formation energy is relative to Cr's fitted energy, black P (measured enthalpies usually start from red P or else from white P, which lies higher), O₂'s fitted energy and F₂'s fitted energy.", "r²SCAN+U can choose the wrong magnetic order, or give one to a crystal that really has none."], "caution": "Some of these results are doubtful; see the notes after them.", "structure": {"cell": {"a": 6.629, "b": 7.761, "c": 7.128, "beta": 117.02}, "sites": [["Cr", "4a", 0, 0, 0], ["P", "4e", 0, 0.3295, 0.25], ["O", "8f", 0.083, 0.2177, 0.1201], ["O", "8f", 0.1928, 0.4434, 0.4022], ["F", "4e", 0, 0.9121, 0.25]], "relaxed_in": "r²SCAN+U (U = 1 eV on Cr)", "before_relaxation": {"source": "a calculated one from the Alexandria database", "space_group": "C2/c", "cell": {"a": 6.84, "b": 7.853, "c": 7.314, "beta": 117.17}, "sites": [["Cr", "4a", 0, 0, 0], ["P", "4e", 0, 0.3337, 0.25], ["O", "8f", 0.0735, 0.2229, 0.1164], ["O", "8f", 0.19, 0.4477, 0.395], ["F", "4e", 0, 0.913, 0.25]]}}, "values": {"formation_energy_eV_per_atom": -2.346, "energy_above_hull_meV_per_atom": 45, "band_gap_eV": 0.08, "gap_is_direct": false, "least_direct_gap_eV": 0.11, "density_g_per_cm3": 3.37, "volume_Å3_per_atom": 11.67, "magnetic_order": "ferromagnetic", "kind_of_order_is_decided_in_this_method": true, "net_moment_μB_per_formula_unit": 2.0, "dimensions_of_bonding": 3, "is_polar": false, "nearest_neighbours_Å": {"P–O": 1.53, "Cr–O": 1.86, "Cr–F": 1.91}, "neighbours": {"Cr": "4 O (2 at 1.86 and 2 at 1.88 Å) and 2 F at 1.91 Å [CrO₄F₂ octahedron]", "P": "4 O (2 at 1.53 and 2 at 1.54 Å)", "O1": "1 P at 1.54 Å and 1 Cr at 1.86 Å (P–O–Cr 133°)", "O2": "1 P at 1.53 Å and 1 Cr at 1.88 Å (P–O–Cr 145°)", "F": "2 Cr at 1.91 Å (138° apart)"}, "shortest_distances_of_other_pairs_Å": {"Cr–Cr": 3.56}, "lowest_mixture_of_other_formulas": [{"formula": "Cr2P4O13", "space_group": "P2_1/c", "share_of_atoms": 0.452, "formation_energy_eV_per_atom": -2.445, "structure_is_from": "the Materials Project"}, {"formula": "CrPO4", "space_group": "Imma", "share_of_atoms": 0.286, "formation_energy_eV_per_atom": -2.47, "structure_is_from": "the Materials Project"}, {"formula": "CrF3", "space_group": "R-3c", "share_of_atoms": 0.191, "formation_energy_eV_per_atom": -3.044, "structure_is_from": "the Materials Project"}, {"formula": "O2", "share_of_atoms": 0.071}], "energy_above_that_mixture_meV_per_atom": 45}, "notes_on_the_results": {"notes": ["Through its 4 O and 2 F, Cr shares corners with 2 Cr (Cr–F–Cr 138°) and 4 P. Through its 4 O, P shares corners with 4 Cr.", "Another structure of this formula, one from the Materials Project in space group P-1, is level with the crystal, and has nearly the same volume.", "Occupations of the d shells' natural orbitals, out of 1 for each spin, with U = 1 eV on Cr: Cr, majority 0.97 × 2, 0.44, 0.39, 0.29 and minority 0.32, 0.25, 0.19, 0.12 × 2.", "The electrons with a U may settle in several states, and this is the lowest that a search found in this cell.", "The band gap is indirect, from a point near k = (0.08, 0, −0.33) to a point near k = (0.09, 0, 0.14). At their nearest, the two edges' k-points lie 0.20 Å⁻¹ apart. Both edges of the gap belong to the majority spin. The least direct gap within one spin lies at a point near k = (0.05, 0, 0.2). Here k is in the reciprocal axes of the conventional cell.", "In our tests on oxides of tetravalent or pentavalent Cr, so narrow a gap in r²SCAN with a U was typically a quarter of HSE06's. So it may be several times too narrow, though the only one that we could set against measurement was too wide."]}, "run_times": {"relaxation_and_ground_state": ["The learned potential PET-OMat, first guess at the structure, which DFT may not use (14 atoms): 7 s on 4 vCPUs (AMD EPYC).", "r²SCAN+U single point, 9 runs (14 atoms): from 9 s (36 k-points, spin-polarised, light settings) to 18 s (63 k-points, spin-polarised) on 4 vCPUs (AMD EPYC), summing to 2.0 min.", "r²SCAN+U single point, 23 runs (spin-polarised): from 7 s (14 atoms, 144 k-points, light settings) to 30 s (28 atoms, 144 k-points) on 16 vCPUs (AMD EPYC), summing to 6.2 min.", "r²SCAN+U search for the lowest filling of the orbitals, 2 runs (14 atoms, 18 k-points, spin-polarised, light settings): 9 to 23 s each on 4 vCPUs (AMD EPYC).", "r²SCAN+U relaxation, 3 runs (spin-polarised): from 27 s (14 atoms, 245 k-points, 7 steps) to 41 s (28 atoms, 72 k-points, 8 steps) on 16 vCPUs (AMD EPYC), summing to 1.8 min.", "r²SCAN+U single point with band energies, 3 runs (14 atoms, 288 k-points, spin-polarised): from 16 s (bands at 33 k-points) to 34 s (bands at 224 k-points) on 16 vCPUs (AMD EPYC), summing to 67 s.", "Together these used 2.6 vCPU-hours."]}}